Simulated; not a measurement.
{"formula": "K3Ca2MoO6", "space_group": "C2/m", "property": "refractive index and optical absorption", "method": {"name": "r²SCAN+U by independent particles, moved to HSE06's gap, without excitons, local fields, phonons or spin–orbit coupling", "program": "dft", "known_error": "We have no test on magnets, and in our tests on 54 other crystals with direct gaps over 1.2 eV, it missed the refractive index measured below the gap by 3% on average."}, "notes": ["In a magnet one shift for all transitions is crude, and those within an ion's own shell, which colour many such crystals, are missing.", "The onsets share the error of HSE06's gap. In our one test on a magnet of a 4d or 5d metal HSE06's gap was about 2 eV wider than the measured one, and in 44 magnetic insulators of 3d metals it missed by 0.7 eV on average.", "The remaining notes are on the crystal's structure and ground state.", "The gap in r²SCAN+U may be too narrow, but a U on Mo or W can also open a gap in a crystal that is really a metal.", "r²SCAN+U can choose the wrong magnetic order, or give one to a crystal that really has none.", "A U can give moments to a compound with one d electron that really has none, as it does the metal SrVO₃, and VO₂, whose ions really pair."], "caution": "Some of these results are doubtful; see the notes after them.", "structure": {"cell": {"a": 5.783, "b": 10.116, "c": 6.369, "beta": 107.67}, "sites": [["K", "2a", 0, 0, 0], ["K", "4g", 0, 0.3301, 0], ["Ca", "4h", 0, 0.1698, 0.5], ["Mo", "2d", 0, 0.5, 0.5], ["O", "4i", 0.2813, 0, 0.6786], ["O", "8j", 0.2108, 0.3526, 0.6869]], "relaxed_in": "r²SCAN+U (U = 2.7 eV on Mo)", "starting_structure": "a calculated one from the Alexandria database"}, "values": {"refractive_index_at_long_wavelengths": 1.95, "electronic_permittivity": 3.8, "refractive_index_at_589_nm": 2.04, "refractive_index_at_589_nm_by_polarisation": {"along b": 1.97, "nearly perpendicular to the ab plane": 1.97, "at 8° from a": 2.18}, "birefringence_at_long_wavelengths": 0.097, "birefringence_at_589_nm": 0.214, "abbe_number": null, "onset_of_direct_absorption_at_1_per_μm_eV": 2.03, "onset_above_band_gap_eV": 0.01, "onset_of_direct_absorption_at_10_per_μm_eV": 4.03, "direct_absorption_at_589_nm_per_μm": 3.6, "efficiency_of_an_ideal_solar_cell_0.5_μm_thick_by_direct_absorption_percent": 7.7}, "ground_state": {"method": "r²SCAN+U", "program": "dft", "energy_above_hull_meV_per_atom": 32, "magnetic_order": "antiferromagnetic"}, "notes_on_the_results": {"notes": ["Every transition is moved up by 0.45 eV, which makes the least direct gap 2.03 eV, as in HSE06. That is also its band gap, to within 0.02 eV.", "The transition across r²SCAN+U's least direct gap is forbidden or nearly so: its Kane energy 2|p|²/m is under 0.01 eV. No transition at that point up to 3.0 eV higher has a mean Kane energy of 1 eV.", "Some polarisation reaches 1 per μm at 2.03 eV, but from 2.28 to 3.22 eV none does, and only at 3.92 eV do they all. The first polarisation lies along b and the last along b, 0° apart. In between, the strongest absorption falls back to 0.00 per μm, at 3.01 eV.", "Up to 9 eV, the mean ε₂, smoothed by 0.1 eV, has 5 peaks, of which the lowest in energy and the most prominent are 0.42 at 2.1 eV, 3.8 at 4.7 eV, 2.9 at 5.3 eV and 4.0 at 7.5 eV.", "Light of 589 nm lies above the direct gap, so the index there is the real part of a complex one, which we haven't tested and which can change fast with the wavelength. The mean index doesn't rise from 656 nm to 486, where it is 2.04 and 2.02, so it has no Abbe number.", "Sunlight (AM1.5G) offers 14.2 mA/cm² above the band gap of 2.02 eV, of which a film 500 nm thick on a mirror, with no reflection at its front, absorbs 4.9. With only the radiative loss of a perfect absorber with that gap, a film's efficiency would be 7.7%.", "A weaker band lies below the main absorption, and the onset at 1 per μm may be either's.", "HSE06 can hold up moments and open a false gap in a compound of a 4d or 5d metal that is really a metal, as many ruthenates and molybdates are.", "The remaining notes are on the crystal's structure and ground state.", "The lowest calculated mixture of competing phases rests on the fitted energy of Mo, with which that metal's compounds are usually off by 0.1 eV for each of its atoms, and seldom by over 0.3. Alloys and other metal-rich compounds of Mo are left out in r²SCAN+U, and one of them might lower the mixture."]}, "run_times": {"this_property": ["HSE06 single point with band energies, 2 runs (24 atoms, 24 k-points, bands at 5 k-points, spin-polarised): 36 to 88 s each on 16 vCPUs.", "PBEsol+U single point, 2 runs (24 atoms, 9 k-points, spin-polarised): 9 to 12 s each on 4 vCPUs (Intel Xeon).", "PBEsol+U search for the lowest filling of the orbitals (24 atoms, 9 k-points, spin-polarised, light settings): 2.0 min on 4 vCPUs (Intel Xeon).", "r²SCAN+U single point with independent-particle optics (24 atoms, 120 k-points, 202 bands, k·p interpolation between the k-points, spin-polarised): 3.3 min on 16 vCPUs (Intel Xeon).", "r²SCAN+U single point with independent-particle optics (24 atoms, 120 k-points, 1 k-point for the optics, 65 empty bands, spin-polarised): 32 s on 16 vCPUs (AMD EPYC).", "Together these used 1.7 vCPU-hours."]}}